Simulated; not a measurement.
{"formula": "GeSi", "space_group": "F-43m", "property": "a dopant's or impurity's charge states, levels and formation energy", "of": {"defect": "interstitial B"}, "series": ["Guests between the atoms in GeSi (F-43m)", "B between the atoms in different crystals"], "results": {"r²SCAN": {"method": {"name": "r²SCAN supercell at one k-point, searched from several starting structures in PBEsol, corrected for its size, and set against HSE06's band edges", "program": "VASP 6.6.1 for the supercells and the alignment of the band edges, and our DFT code for the host's permittivities, gap in HSE06 and competing phases, with our own scripts for the search, the relaxations and the size correction", "known_error": "As it's run here, against 10 measured levels of interstitials (all in Si or Ge), this method was 0.08 eV off on average, or 7% of the gap (18% at worst), where guessing mid-gap is 27% off. Any that it didn't find in the gap (2) count as at its edge. That passed our mark. The tests of the method as it's run here weren't blind: the calculation, and our rules for which values count, were refined after results on those cases had been seen, though nothing was fitted to them. Formation energies were checked only for 8 interstitial 3d metals in Si, and were 0.43 eV (16%) from measured ones on average, and mostly too low.", "formation_energies": "They are VASP's, and aren't shifted to our DFT code's, since no repeat in that code gave one. Only one of the host's elements is set by our DFT code's formation energy of the host. VASP's PAW files here are lighter, and on 247 binary compounds such files' formation energies differed from our DFT code's by 2% on average, but by up to 0.6 eV an ion in oxides."}, "values": {"stable_charges": null, "transition_levels": null, "formation_energy_with_fermi_level_at_valence_band_top_eV": null, "formation_energy_with_fermi_level_in_mid_gap_eV": null}}, "HSE06": {"method": {"name": "HSE06 supercell at one k-point, with the atoms relaxed from where r²SCAN left them after a search in PBEsol, and corrected for its size", "program": "Our DFT code, after the semilocal runs in VASP 6.6.1, with our own scripts for the search, the relaxations and the size correction", "known_error": "As it's run here, against 9 measured levels of interstitials (all in Si or Ge), this method was 0.13 eV off on average, or 12% of the gap (28% at worst), where guessing mid-gap is 26% off. Any that it didn't find in the gap (2) count as at its edge. That missed our pass mark, since it lacked over a fifth of the levels. It gave no value for 1 more. The tests of the method as it's run here weren't blind: the calculation, and our rules for which values count, were refined after results on those cases had been seen, though nothing was fitted to them."}, "values": {"stable_charges": null, "transition_levels": null}}, "DD-RSH-CAM": {"method": {"name": "DD-RSH-CAM supercell at one k-point, with the atoms relaxed from where r²SCAN left them after a search in PBEsol, and corrected for its size", "program": "Our DFT code, after the semilocal runs in VASP 6.6.1, with our own scripts for the search, the relaxations and the size correction", "known_error": "As it's run here, against 9 measured levels of interstitials (all in Si or Ge), this method was 0.23 eV off on average, or 20% of the gap (54% at worst), and mostly too high, where guessing mid-gap is 26% off. Any that it didn't find in the gap (2) count as at its edge. That missed our pass mark, since it lacked over a fifth of the levels. It gave no value for 1 more. The tests of the method as it's run here weren't blind: the calculation, and our rules for which values count, were refined after results on those cases had been seen, though nothing was fitted to them."}, "values": {"stable_charges": null, "transition_levels": null}}}, "explaining_quantities": {"about": "These are for the first supercell, and the charges that came out stable, except those whose energy is only an estimate. Each functional relaxes from the last one's structure, and stops once it's predicted to gain under 8 meV more (16 in r²SCAN, after its first step), so distances may be a few hundredths of an Å off its own minimum, or still the last one's. One k-point can split bonds that should be equal, by as much as 6% for a soft centre in a narrow gap, and so a splitting of that size doesn't show a real distortion. A guest's move off its site may be false too. Orbitals are Kohn–Sham ones at the supercell's one k-point, which misses the band edges, and count from that functional's own valence-band top with no correction for the cell's charge, so they aren't transition levels. The nearest atoms needn't all be bonded.", "host_band_edges_on_r²SCAN's_structure_with_the_mean_potentials_aligned": {"r²SCAN": {"valence_band_top_eV": 0.0, "conduction_band_bottom_eV": 0.78}, "HSE06": {"valence_band_top_eV": -0.21, "conduction_band_bottom_eV": 0.89}}, "r²SCAN": {"moments_and_shares": "within VASP's atomic spheres", "by_charge": {"+1": {"is_settled": false, "nearest_atoms_Å": {"Si": [2.06], "Ge": [2.17, 2.31, 2.31, 2.31]}, "largest_move_of_a_host_atom_Å": 2.04, "the_cell's_moment_μB": 0, "highest_filled_orbital": {"eV": -0.25, "percent_on_the_guest": 2}, "lowest_empty_orbital": {"eV": 0.84, "percent_on_the_guest": 2}}, "-1": {"is_settled": false, "nearest_atoms_Å": {"Si": [1.98, 2.07, 2.1], "Ge": [1.99]}, "largest_move_of_a_host_atom_Å": 1.5, "the_cell's_moment_μB": 0, "highest_filled_orbital": {"eV": 0.09, "percent_on_the_guest": 5}, "lowest_empty_orbital": {"eV": 0.79, "percent_on_the_guest": 7}}}}, "HSE06": {"moments_and_shares": "Hirshfeld's and Voronoi's, in our DFT code", "by_charge": {"+1": {"is_settled": false, "nearest_atoms_Å": {"Si": [2.05], "Ge": [2.17, 2.31, 2.31, 2.32]}, "largest_move_of_a_host_atom_Å": 2.02, "the_cell's_moment_μB": 0, "highest_filled_orbital": {"percent_on_the_guest": 1}, "lowest_empty_orbital": {"eV": 1.22, "percent_on_the_guest": 2}}, "-1": {"is_settled": false, "nearest_atoms_Å": {"Si": [1.98, 2.07, 2.1], "Ge": [1.99]}, "largest_move_of_a_host_atom_Å": 1.49, "the_cell's_moment_μB": 0, "highest_filled_orbital": {"eV": 0.12, "percent_on_the_guest": 3}, "lowest_empty_orbital": {"eV": 1.19, "percent_on_the_guest": 5}}}}, "DD-RSH-CAM": {"moments_and_shares": "Hirshfeld's and Voronoi's, in our DFT code", "by_charge": {"+1": {"is_settled": false, "nearest_atoms_Å": {"Si": [2.05], "Ge": [2.17, 2.31, 2.31, 2.31]}, "largest_move_of_a_host_atom_Å": 2.03, "the_cell's_moment_μB": 0, "highest_filled_orbital": {"eV": -0.3, "percent_on_the_guest": 1}, "lowest_empty_orbital": {"eV": 1.15, "percent_on_the_guest": 2}}, "-1": {"is_settled": false, "nearest_atoms_Å": {"Si": [1.98, 2.07, 2.1], "Ge": [1.99]}, "largest_move_of_a_host_atom_Å": 1.5, "the_cell's_moment_μB": 0, "highest_filled_orbital": {"eV": 0.09, "percent_on_the_guest": 3}, "lowest_empty_orbital": {"eV": 1.11, "percent_on_the_guest": 5}}}}}, "structure": {"host": {"relaxed_in": "r²SCAN", "relaxed_by": "our DFT code", "cell": {"a": 5.547}, "sites": [["Ge", "4a", 0, 0, 0], ["Si", "4c", 0.25, 0.25, 0.25]], "starting_structure": "a calculated one from the Materials Project"}, "defect_in_r²SCAN": {"supercell_vectors_Å": [[-8.32, 0.0, 8.32], [0.0, 8.32, 8.32], [-8.32, 8.32, 0.0]], "the_16_nearest_atoms_from_the_guest_by_charge_Å": {"+1, not settled": [["Si", 1.17, -1.22, -1.17], ["Ge", -1.27, 1.22, 1.27], ["Ge", 1.31, 1.39, -1.3], ["Ge", 1.27, -1.3, 1.42], ["Ge", -1.42, -1.31, -1.28], ["Si", -2.73, 2.7, 0.0], ["Si", 0.01, 2.7, 2.74], ["Si", -2.72, -0.04, 2.73], ["Si", 2.77, -0.02, -2.76], ["Si", -0.03, 2.76, -2.78], ["Si", 2.79, 2.76, 0.03], ["Si", -2.78, 0.01, -2.78], ["Si", 2.79, 0.01, 2.78], ["Si", -0.02, -2.8, -2.77], ["Si", 2.78, -2.8, 0.03], ["Si", -2.78, -2.8, 0.03]], "-1, not settled": [["Si", 0.89, -1.5, -0.93], ["Ge", -1.39, -0.01, 1.43], ["Si", 1.0, 1.09, 1.45], ["Si", -1.53, 1.04, -1.0], ["Ge", 2.31, -0.29, -2.35], ["Ge", -0.36, 2.52, -2.43], ["Ge", 2.44, 2.54, 0.32], ["Si", -2.21, -2.04, 2.09], ["Ge", 2.35, -3.01, 0.34], ["Ge", 2.35, -0.24, 3.03], ["Ge", -0.37, -3.01, -2.38], ["Ge", -0.37, 2.4, 3.03], ["Ge", -3.09, -0.25, -2.39], ["Ge", -3.09, 2.4, 0.36], ["Si", 3.78, 1.13, -1.06], ["Si", 1.01, 1.12, -3.8]]}}}, "notes": {"on all the methods": ["Charges from +3 to −3 were calculated, in a supercell of 54 atoms whose images lie 11.8 Å apart. There, at one mean-value k-point, away from Γ, VASP relaxed 54 defect structures with PBEsol, and then, with r²SCAN, the best at each charge that the defect held. A relaxation stops, often at its first step in the second functional, once it is predicted to gain under 4 meV more in the first or 8 meV in the second (16 after its first step), and that gain is counted. One that runs out of steps may have up to 50 meV left. The size correction (after Kumagai and Oba) uses a static permittivity of 13.0.", "At a charge of +3 and +1 at least one starting structure didn't settle, or moved atoms too far out for this cell, and is left out.", "Only its likeliest places were calculated, so a lower one may have been missed.", "A guest that takes a host atom's site, and leaves that atom between the others, can count as this defect too, but the search often misses such forms. The values aren't compared with those of the two as separate defects, which may cost less.", "At a charge of +1 it has in effect taken one Si's site in the first supercell, so the atom without a site is the host's.", "Only the nearest neighbours are listed, so longer bonds may be left out.", "Every value leaves out spin–orbit coupling, which in r²SCAN narrows the host's gap by 0.06 eV (7%).", "The host was relaxed with its symmetry kept. On a coarser k-mesh that both codes took, VASP's gap with the supercell's PAW files differs from our DFT code's in HSE06 by +0.009 eV (+0.9%), and in DD-RSH-CAM by +0.058 eV (+5.8%). The conduction-band bottom is set by our DFT code's gap, so depths below it from VASP's cells would change by as much against VASP's own.", "DD-RSH-CAM's share of exact exchange comes from the electronic permittivity in r²SCAN, and wasn't made self-consistent. Fitted to the screening in the random-phase approximation on r²SCAN's bands, its inverse range is 1.22 Å⁻¹.", "The search can miss a lower structure. In the quickest 59 settled defects of a random sample, twelve further random starting structures at each charge that they held lowered the least energy at some Fermi level by over 0.1 eV in 8, in r²SCAN's first supercell, and by up to 1.3 eV (26% of that gap). This record's search had no such random structures.", "These energies are the first supercell's alone, at one k-point. ", "To scale any error here, 0.1 eV is 9.1% of this crystal's gap in HSE06. The tests and other runs of ours that the methods' notes cite mostly used earlier builds of the programs."], "on r²SCAN": ["The band edges are HSE06's, by our DFT code, 1.1 eV apart, with the top placed by VASP. Aligned by the mean electrostatic potential, HSE06's valence-band top lies 0.21 eV below r²SCAN's, and its conduction-band bottom 0.11 eV above r²SCAN's, whose gap is 0.78 eV with the supercell's settings. Unless it is said below, a deep level stays put while those edges move, so its depth changes by that edge's shift.", "The defect's levels aren't settled, since at a charge of +3 and +1 a rearrangement reached the far half of the cell. Started from the same rearrangement, the perfect supercell gains nothing that matters in PBEsol, so the rearrangement is the defect's own, and reaches too far for this cell.", "The study goes on without counting those runs of the defect, so none of the numbers below is settled. That leaves no calculated state at a charge of +3, though one there may be stable. It may lie far lower, so any formation energy below may be far too high, and any charge beyond those that were calculated is a guess. As the Fermi level rises through the gap, the defect's charge goes from +1 to −1. (+1/−1) lies 0.73 eV above the valence-band top and 0.36 eV below the conduction-band bottom. It takes more than one electron at once (negative U), and there the charge 0 lies 0.22 eV higher.", "At a charge of +1, it has 1 Si at 2.06 Å and 4 Ge at 2.17 to 2.31 Å, and one Si atom has moved 2.0 Å away from it. At a charge of −1, it has 3 Si at 1.98 to 2.10 Å and 1 Ge at 1.99 Å, and one Ge atom has moved 1.5 Å away from it, and two Ge have formed a bond of 2.77 Å.", "Formation energy, not settled: 3.92 eV with the Fermi level in mid-gap (3.37 eV at the valence-band top and 3.74 eV at the conduction-band bottom), under the conditions of growth that favour the defect most, with a chemical potential, counted from the element at 0 K, of −0.06 eV for B, in equilibrium with elemental Si and solid SiB₃ from the Materials Project. These energies put the crystal 14 meV per atom above its competing phases of other formulas, which is within the functional's error, so it is taken as level with them, which narrows the chemical potentials' range or fixes them.", "At a charge of 0 the defect can capture an electron from the conduction-band bottom, which frees 0.58 eV. Its luminescence isn't settled, since its levels aren't, so these numbers are only for information. The atoms then rearrange, by 17.8 amu^½ Å in mass-weighted distance, and give 0.63 eV to phonons, which is more than that, so it gives off no light. An atom moves by 1.5 Å or more, even to the nearest copy of the final structure. By the forces that set off that motion, the phonons' mean energy is 10 meV, and so the Huang–Rhys factor is 64. The two states' parabolas cross 0.00 eV up, which is the classical barrier to capture without light. Any error in HSE06's gap passes into these energies. This capture is at the level (0/−1), 0.51 eV above the valence-band top and 0.58 eV below the conduction-band bottom. That isn't among the levels above, since the state at a charge of 0 misses being stable by 0.22 eV where it comes nearest. In that state, with one unpaired electron, it has 1 Si at 2.06 Å and 4 Ge at 2.17 to 2.32 Å, and one Si atom has moved 2.1 Å away from it.", "These further numbers aren't settled. Another state at a charge of +1 isn't counted, since a rearrangement reached the far half of the cell. If it is counted, then by r²SCAN's own states, at +1, 0, −1, −2 and −3, (+1/−1) lies 0.34 eV below the conduction-band bottom. The formation energy in mid-gap is then 3.87 eV, under the conditions of growth that favour the defect most.", "The chemical potentials rest on energies at 0 K in r²SCAN, by our DFT code, of the elements, the host and any competing phases, each relaxed within its symmetry and searched for lower magnetic states in small cells. Those phases were picked from lists of known and predicted crystals by earlier calculations and learned potentials' estimates, so one may have been missed. Unmeasured cells that seem to be only the host with a little of the guest weren't counted."], "on HSE06": ["The defect's levels aren't settled, since at a charge of +3 and +1 a rearrangement reached the far half of the cell. Started from the same rearrangement, the perfect supercell gains nothing that matters in PBEsol, so the rearrangement is the defect's own, and reaches too far for this cell. The study goes on without counting those runs of the defect, so none of the numbers below is settled. That leaves no calculated state at a charge of +3, though one there may be stable. It may lie far lower, so any formation energy below may be far too high, and any charge beyond those that were calculated is a guess.", "Our DFT code then relaxed the perfect cell and six of the defect's structures in HSE06, on the same lattice. The perfect cell's atoms hardly moved. The valence-band top is the perfect cell's highest level, moved by HSE06's step from its k-point to the true top, and the gap of 1.1 eV is HSE06's by our DFT code.", "At each structure's end our DFT code searched for a lower electronic state, with the net spin free. The atoms were held in that search, so it can miss a state that is lower only once they have moved. For the states that count it found none more than 0.03 eV lower.", "As the Fermi level rises through the gap, the defect's charge goes from +1 to −1. (+1/−1) lies 0.73 eV above the valence-band top and 0.37 eV below the conduction-band bottom. It takes more than one electron at once (negative U), and there the charge 0 lies 0.17 eV higher.", "Counting from the valence-band top, the study from r²SCAN's energies, in the same gap, has (+1/−1) at 0.73 eV.", "At a charge of +1, it has 1 Si at 2.05 Å and 4 Ge at 2.17 to 2.32 Å, and one Si atom has moved 2.0 Å away from it. At a charge of −1, it has 3 Si at 1.98 to 2.10 Å and 1 Ge at 1.99 Å, and one Ge atom has moved 1.5 Å away from it, and two Ge have formed a bond of 2.79 Å.", "The defect's own relaxation in HSE06 gained 0.01 eV at +1, 0.01 eV at 0, 0.01 eV at −1, 0.01 eV at −2 and 0.01 eV at −3.", "At a charge of −1 the defect can capture a hole from the valence-band top, which frees 0.56 eV. Its luminescence isn't settled, since its levels aren't, so these numbers are only for information. The atoms then rearrange, by 17.8 amu^½ Å in mass-weighted distance, and give 0.19 eV to phonons, so the emission peaks at 0.37 eV. An atom moves by 1.5 Å or more, even to the nearest copy of the final structure. By the forces that set off that motion, the phonons' mean energy is 27 meV, and so the Huang–Rhys factor is 6.8. That makes the band 0.17 eV wide at half its height in the cold, and 0.24 eV at 300 K. The two states' parabolas cross 0.19 eV up, which is the classical barrier to capture without light. Any error in HSE06's gap passes into these energies. This capture is at the level (0/−1), 0.56 eV above the valence-band top and 0.53 eV below the conduction-band bottom. That isn't among the levels above, since the state at a charge of 0 misses being stable by 0.17 eV where it comes nearest. In that state, with one unpaired electron, it has 1 Si at 2.06 Å and 4 Ge at 2.17 to 2.33 Å, and one Si atom has moved 2.1 Å away from it.", "These further numbers aren't settled. Another state at a charge of +1 isn't counted, since a rearrangement reached the far half of the cell before the hybrid's own relaxation. If it is counted, then by HSE06's own states, at +1, 0, −1, −2 and −3, (+1/−1) lies 0.36 eV below the conduction-band bottom."], "on DD-RSH-CAM": ["The defect's levels aren't settled, since at a charge of +3 and +1 a rearrangement reached the far half of the cell. Started from the same rearrangement, the perfect supercell gains nothing that matters in PBEsol, so the rearrangement is the defect's own, and reaches too far for this cell. The study goes on without counting those runs of the defect, so none of the numbers below is settled. That leaves no calculated state at a charge of +3, though one there may be stable. It may lie far lower, so any formation energy below may be far too high, and any charge beyond those that were calculated is a guess.", "Our DFT code then relaxed the perfect cell and six of the defect's structures in DD-RSH-CAM, on the same lattice. The perfect cell's atoms hardly moved. The valence-band top is the perfect cell's highest level, moved by DD-RSH-CAM's step from its k-point to the true top, and the gap of 1.0 eV is DD-RSH-CAM's by our DFT code. DD-RSH-CAM's share of exact exchange falls from 100% at short range to 8% at long range, which is the inverse of the crystal's electronic permittivity, and is half way between at 0.4 Å.", "At each structure's end our DFT code searched for a lower electronic state, with the net spin free. The atoms were held in that search, so it can miss a state that is lower only once they have moved. For the states that count it found none more than 0.03 eV lower.", "As the Fermi level rises through the gap, the defect's charge goes from +1 to −1. (+1/−1) lies 0.75 eV above the valence-band top and 0.26 eV below the conduction-band bottom. It takes more than one electron at once, but there the charge 0 lies 0.07 eV higher, so near that a negative U isn't shown.", "Counting from the valence-band top, the study from r²SCAN's energies, in HSE06's gap of 1.1 eV, has (+1/−1) at 0.73 eV. That puts (+1/−1) 0.36 eV below HSE06's conduction-band bottom.", "At a charge of +1, it has 1 Si at 2.05 Å and 4 Ge at 2.17 to 2.31 Å, and one Si atom has moved 2.0 Å away from it. At a charge of −1, it has 3 Si at 1.98 to 2.10 Å and 1 Ge at 1.99 Å, and one Ge atom has moved 1.5 Å away from it, and two Ge have formed a bond of 2.78 Å.", "The defect's own relaxation in DD-RSH-CAM gained 0.01 eV at +1, 0.01 eV at 0, 0.02 eV at −1, 0.01 eV at −2 and 0.01 eV at −3.", "At a charge of −1 the defect can capture a hole from the valence-band top, which frees 0.68 eV. Its luminescence isn't settled, since its levels aren't, so these numbers are only for information. The atoms then rearrange, by 17.9 amu^½ Å in mass-weighted distance, and give 0.34 eV to phonons, so the emission peaks at 0.34 eV. An atom moves by 1.5 Å or more, even to the nearest copy of the final structure. By the forces that set off that motion, the phonons' mean energy is 18 meV, and so the Huang–Rhys factor is 19. That makes the band 0.18 eV wide at half its height in the cold, and 0.32 eV at 300 K. The two states' parabolas cross 0.09 eV up, which is the classical barrier to capture without light. Any error in DD-RSH-CAM's gap passes into these energies. This capture is at the level (0/−1), 0.68 eV above the valence-band top and 0.33 eV below the conduction-band bottom. That isn't among the levels above, since the state at a charge of 0 misses being stable by 0.07 eV where it comes nearest. In that state, with one unpaired electron, it has 1 Si at 2.06 Å and 4 Ge at 2.17 to 2.33 Å, and one Si atom has moved 2.1 Å away from it.", "These further numbers aren't settled. Another state at a charge of +1 isn't counted, since a rearrangement reached the far half of the cell before the hybrid's own relaxation. If it is counted, then by DD-RSH-CAM's own states, at +1, 0, −1, −2 and −3, (+1/−1) lies 0.23 eV below the conduction-band bottom."]}, "run_times": ["HSE06 single point, with a search for lower states, in our DFT code, 2 runs (54 to 55 atoms): 113 to 211 s each on 8 vCPUs (AMD EPYC, Intel Xeon).", "HSE06 relaxation, with a search for lower states, in our DFT code, 2 runs (54 to 55 atoms): 66 to 193 s each on 8 vCPUs (AMD EPYC, Intel Xeon).", "HSE06 band edges of the host in our DFT code (2 atoms): 5 s on 16 vCPUs (AMD EPYC).", "HSE06 relaxation, with a search for lower states, in our DFT code, 5 runs (55 atoms): 13 to 19 s each on one H200.", "DD-RSH-CAM single point, with a search for lower states, in our DFT code, 2 runs (54 to 55 atoms): 104 to 252 s each on 8 vCPUs (AMD EPYC, Intel Xeon).", "DD-RSH-CAM relaxation, with a search for lower states, in our DFT code (54 atoms): 64 s on 8 vCPUs (AMD EPYC).", "DD-RSH-CAM band edges of the host in our DFT code (2 atoms): 7 s on 16 vCPUs (AMD EPYC).", "DD-RSH-CAM relaxation, with a search for lower states, in our DFT code, 6 runs (55 atoms): 18 to 40 s each on one H200."]}